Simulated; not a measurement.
{"formula": "Bi2RuO5", "space_group": "P2_1/c", "property": "electric field gradients and quadrupole couplings", "method": {"name": "r²SCAN", "program": "dft", "known_error": "In our tests on 74 crystals, none a known magnet or with a U, 83 quadrupole couplings lay typically 10% from the measured ones, but small ones can be far off, and in four salts with nearly degenerate d orbitals Fe's Mössbauer splittings were mostly 1.6 to 3 times too large."}, "notes": ["The gradients are for atoms at rest. Vzz is the tensor's principal value of largest size. A coupling is the size of eQVzz/h, for the isotope's tabulated quadrupole moment Q (Stone, IAEA, INDC(NDS)-0833, 2021, and for Bi arXiv:2503.19488). A site's number counts its element's sites in the structure's order. The gradients are calculated with harder PAW data than usual, which can change the gradients at elements other than Bi by about a tenth.", "Spin–orbit coupling is left out, which can move the gradients at and beside Bi. In our tests it moved some heavy elements' by next to nothing, and Bi's in Bi₂Se₃ by over half.", "The gradients are those of the magnetic state, whose order, uneven filling of the orbitals or slight distortion can give a site a gradient or an asymmetry that the structure's symmetry forbids. Where it makes a site's atoms differ, the largest is given. An NQR line leaves out the hyperfine field of that order, which would split it.", "The remaining notes are on the crystal's structure and ground state.", "The magnetic orders were compared without spin–orbit coupling, which is strong on Ru, and can change which is lowest.", "r²SCAN can choose the wrong magnetic order, or give one to a crystal that really has none."], "caution": "Some of these results are doubtful; see the notes after them.", "values": {"sites": {"Bi1": {"Vzz_1e21_V_per_m2": 39.0, "asymmetry": 0.94, "Vzz_axis": "at 83° to its shortest bond (to O)", "isotope": "209Bi", "quadrupole_coupling_size_MHz": 398, "highest_NQR_line_MHz": 61.3}, "Bi2": {"Vzz_1e21_V_per_m2": -48.2, "asymmetry": 0.3, "Vzz_axis": "at 39° to its shortest bond (to O)", "isotope": "209Bi", "quadrupole_coupling_size_MHz": 492, "highest_NQR_line_MHz": 81.4}, "Ru": {"Vzz_1e21_V_per_m2": 15.1, "asymmetry": 0.38, "isotope": "101Ru", "quadrupole_coupling_size_MHz": 168, "highest_NQR_line_MHz": 49.0}, "O1": {"Vzz_1e21_V_per_m2": -3.46, "asymmetry": 0.82, "isotope": "17O", "quadrupole_coupling_size_MHz": 2.14, "highest_NQR_line_MHz": 0.584}, "O2": {"Vzz_1e21_V_per_m2": 5.85, "asymmetry": 0.84, "isotope": "17O", "quadrupole_coupling_size_MHz": 3.62, "highest_NQR_line_MHz": 0.984}, "O3": {"Vzz_1e21_V_per_m2": -6.02, "asymmetry": 0.55, "isotope": "17O", "quadrupole_coupling_size_MHz": 3.73, "highest_NQR_line_MHz": 1.06}, "O4": {"Vzz_1e21_V_per_m2": -5.74, "asymmetry": 0.75, "isotope": "17O", "quadrupole_coupling_size_MHz": 3.55, "highest_NQR_line_MHz": 0.98}, "O5": {"Vzz_1e21_V_per_m2": -8.07, "asymmetry": 0.43, "isotope": "17O", "quadrupole_coupling_size_MHz": 4.99, "highest_NQR_line_MHz": 1.45}}}, "structure": {"cell": {"a": 3.893, "b": 15.271, "c": 7.948, "beta": 93.95}, "sites": [["Bi", "4e", 0.1831, 0.2454, 0.3205], ["Bi", "4e", 0.2488, 0.5758, 0.8661], ["Ru", "4e", 0.2404, 0.5672, 0.4175], ["O", "4e", 0.1432, 0.172, 0.5808], ["O", "4e", 0.205, 0.5013, 0.212], ["O", "4e", 0.242, 0.6422, 0.6289], ["O", "4e", 0.2569, 0.0458, 0.063], ["O", "4e", 0.2714, 0.6774, 0.2822]], "relaxed_in": "r²SCAN", "starting_structure": "a calculated one from the Alexandria database"}, "ground_state": {"method": "r²SCAN", "program": "dft", "energy_above_hull_meV_per_atom": 97, "magnetic_order": "antiferromagnetic"}, "notes_on_the_results": {"notes": ["By Löwdin's projections, Bi1's p orbital along the axis of Vzz holds 0.50 electrons, and the two across it 0.56 each on average; Bi2's p orbital along the axis of Vzz holds 0.66 electrons, and the two across it 0.52 each on average. These counts move charge from anions to cations, so they compare only between sites with like neighbours, and to about 0.03 electron. In our tests an imbalance of under 0.2 electron followed the gradient poorly.", "Where the asymmetry is near 1, Vzz's sign and axis say little.", "The remaining notes are on the crystal's structure and ground state.", "The crystal's relaxation began in space group Pnma with 32 atoms in the primitive cell, and didn't keep that symmetry.", "One compound that might be among its lowest competing phases, Bi₁₅Ru₁₆O₅₅ (from the Materials Project, space group Cm, with 172 atoms in its primitive cell), went uncalculated, so the energy above the hull may be too low.", "The ground state's band edges weren't searched for again with spin–orbit coupling, so its gap with that may be too wide.", "Without a U, the gap in r²SCAN of a compound with moments on an open d shell can be several times too narrow."]}, "run_times": {"this_property": ["r²SCAN single point with electric field gradients (64 atoms, 48 k-points, spin-polarised, 800 eV cutoff): 23 min on 16 vCPUs (AMD EPYC).", "r²SCAN single point (64 atoms, 48 k-points, spin-polarised): 5.2 min on 16 vCPUs (AMD EPYC).", "Together these used 7.5 vCPU-hours."]}}